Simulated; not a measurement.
{"formula": "MnTi2S6", "space_group": "P-3m1", "property": "magnetocrystalline anisotropy and orbital moments", "method": {"name": "r²SCAN with spin–orbit coupling, in the projected form, by second variation", "program": "dft", "known_error": "On insulators with first-row d³ or high-spin d⁵ ions in our tests, it missed the measured anisotropy by up to 0.35 meV per magnetic atom. On eight of those in the DFT code, second variation missed by up to 0.13 meV, which was half of that crystal's measured value, and gave the wrong sign for one with a tiny anisotropy. r²SCAN has no unique form for spins that can tilt. On 60 random magnets with small cells, in the DFT code but with older PAW data and coarser k-meshes, the spin–orbit part in its multicollinear form, which we trust less, differed from the projected form's by a median of 21%, and had the other sign for 6. In the projected form, second variation came within 10% of self-consistent runs for 56 of the 58 of those that had both."}, "notes": ["These values belong to the calculated collinear order, which may well not be the real one, and another order would have others.", "The anisotropy is for 0 K, and includes the dipolar energy. We haven't tested the orbital moments against measurements.", "An element's sites are numbered as they come in the structure.", "The remaining notes are on the crystal's structure and ground state.", "r²SCAN+rVV10 can choose the wrong magnetic order, or give one to a crystal that really has none."], "caution": "Some of these results are doubtful; see the notes after them.", "values": {"anisotropy_constant_MJ_per_m3": -0.073, "anisotropy_energy_meV_per_magnetic_atom": -0.077, "easy_plane_at_right_angles_to": "c", "direction_is_clear_of_the_known_error": false, "field_that_turns_it_out_of_the_plane_T": 0.89, "spin_magnetisation_T": 0.21, "orbital_moments_μB": {"spins along c": {"Mn": 0.003}, "spins along a": {"Mn": 0.003}}}, "structure": {"cell": {"a": 3.395, "c": 17.052}, "sites": [["Mn", "1a", 0, 0, 0], ["Ti", "2c", 0, 0, 0.3312], ["S", "2d", "1/3", "2/3", 0.0756], ["S", "2d", "1/3", "2/3", 0.414], ["S", "2d", "1/3", "2/3", 0.7516]], "relaxed_in": "r²SCAN+rVV10", "starting_structure": "a calculated one, made by putting other elements into a structure from the Materials Project or the Crystallography Open Database and relaxing it with the learned potential PET-OMat"}, "ground_state": {"method": "r²SCAN+rVV10", "program": "dft", "energy_above_hull_meV_per_atom": 1, "magnetic_order": "ferromagnetic", "kind_of_order_is_decided_in_this_method": false}, "notes_on_the_results": {"notes": ["Spin–orbit coupling is added to the collinear state by second variation. In r²SCAN the spin moments within atomic spheres are Mn 3.03, S1 −0.10 μB. Without spin–orbit coupling, and on a rough k-mesh, the gap is about 0.2 eV.", "The spins come out lying in the plane at right angles to c. Along c they cost 0.077 meV per magnetic atom more, so K = −0.073 MJ/m³. In our tests on insulators semilocal functionals have missed by as much as this K, so which direction is easiest is in some doubt.", "In meV per magnetic atom, the energy along a less that along c is made of +0.010 from spin–orbit coupling in second variation and −0.087 from the dipolar fields between the atoms (without a sample's shape). Half the change in each element's spin–orbit energy is Mn +0.008, Ti +0.000, S +0.002. That splits what two elements cause together equally between them, and would add up to the first part if second order were exact.", "Orbital moments are means over a site's atoms, projected on orthogonalised (Löwdin) atomic orbitals, in second variation, and positive where parallel to the atom's spin.", "As a magnet it has no easy axis, and so no magnetic hardness.", "The dipolar part is summed over the spin density of the run without spin–orbit coupling. It leaves out each atom's field on itself, taking an atom to be all the points that lie nearest to it. With touching spheres as the atoms, it would be −0.085 meV per magnetic atom, in place of −0.087.", "In its projected form, r²SCAN sees the spin density only along the direction that is being tested, so a tilt of the spins away from that direction has no exchange field.", "The finest k-mesh has 1,152 points, with a smearing of 0.05 eV. The directions are compared by their free energies at that smearing. The PAW data and the cutoff, of 528 eV, are the defaults of the DFT code.", "The remaining notes are on the crystal's structure and ground state.", "The magnetic order is undecided, since the lowest states are too close to rank with confidence.", "Calculated moments can open a gap as narrow as this crystal's in one that is really a metal, as r²SCAN's do in TaSe₂, though a real gap may also be wider."]}, "run_times": {"this_property": ["r²SCAN single point (9 atoms, 144 k-points, spin-polarised): 10 s on 4 vCPUs (Intel Xeon).", "NumPy and SciPy, dipolar sum over the spin density: 7 s on 4 vCPUs (Intel Xeon).", "r²SCAN single point with force-theorem magnetic anisotropy, continued from the converged state (9 atoms, 144 k-points, 1,152-point k-mesh for the non-self-consistent bands, spin-polarised): 92 s on 4 vCPUs (Intel Xeon).", "Together these used 7.3 vCPU-minutes."]}}